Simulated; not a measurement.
{"formula": "Hf2Al3C4", "space_group": "P6_3/mmc", "property": "electron–phonon coupling and superconductivity", "method": {"name": "An attempt at harmonic phonons and their coupling to the electrons by linear response in PBEsol, with spin–orbit coupling", "program": "dft", "known_error": "In our tests on 11 heavy superconductors it gave 0.4 to 3.4 times the measured transition temperatures, and typically 0.8 times."}, "notes": ["The second relaxation has no spin–orbit coupling.", "It's in PBEsol since we don't run r²SCAN's linear response with spin–orbit coupling."], "structure": {"cell": {"a": 3.324, "c": 22.055}, "sites": [["Hf", "4f", "1/3", "2/3", 0.5578], ["Al", "2c", "1/3", "2/3", 0.25], ["Al", "4e", 0, 0, 0.1588], ["C", "2a", 0, 0, 0], ["C", "2b", 0, 0, 0.25], ["C", "4f", "1/3", "2/3", 0.1273]], "relaxed_in": "r²SCAN", "starting_structure": "a calculated one from the Materials Project"}, "values": {"electron_phonon_coupling_lambda": null, "superconducting_temperature_K": null}, "ground_state": {"method": "r²SCAN", "program": "dft", "energy_above_hull_meV_per_atom": 0, "magnetic_order": "none"}, "notes_on_the_results": {"notes": ["No value is given. In PBEsol it has an imaginary harmonic phonon, of 5.7i meV at q = (0.25, 0.25, 0) in the reciprocal axes of the cell that is given. The crystal may distort, or be held by its atoms' own motion, or the functional may be wrong. In that phonon, Al has 81% of the atoms' mean square displacement and C 18%. That displacement is 85% along c and 15% in the plane of a and b. Of the mean square motion between Al and its nearest neighbours (C), 1% is along the bonds and the rest across them. For the linear response, the crystal was first relaxed again in PBEsol, where its volume is 0.9% smaller."]}, "run_times": {"this_property": ["PBEsol single point (18 atoms, 49 k-points): 8 s on 4 vCPUs (Intel Xeon Platinum 8259CL).", "PBEsol single point (18 atoms, 675 k-points): 4 s on 16 vCPUs (AMD EPYC).", "PBEsol relaxation (18 atoms, 242 k-points, 6 steps): 12 s on 4 vCPUs (AMD EPYC 9R45).", "PBEsol+SOC DFPT electron–phonon coupling with its ground state, Boltzmann resistivity and Eliashberg equations, stopped early after an imaginary phonon (18 atoms, 432 k-points, 16-point q-mesh): 46 min on 60 vCPUs (Intel Xeon).", "Together these used 46 vCPU-hours."]}}